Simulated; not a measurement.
{"material": "amorphous SiO₂/largely crystalline HfO₂ with an oxide layer of Pr", "family": "dipole layers between amorphous silica and largely crystalline hafnia", "design": {"dopant": "Pr", "codopant": null, "share": 50}, "added_cations_1e14_per_cm2": {"Pr": 7.26}, "method": "Learned potentials made this structure. NEP89 quenched the two films, and PET-MAD relaxed them, and then, with every mass set to 25 u, melted the middle of the stack at 5000 K, held it at 3200 K for 4.5 ps, cooled it to 1400 K in 9 ps and then to 100 K, and relaxed it. r²SCAN in our DFT code at 500 eV (PAW, Γ point, dipole correction) then relaxed it for up to 12 steps, towards 0.12 eV/Å. Atoms tagged 0 stayed where the potentials put them, and those tagged 2 moved as one body. The undoped stacks' and crystalline oxides' values were calculated beforehand in our DFT code, with the same PAW files. A threshold shift is the vacuum step of a blank, which is the same stack with a layer of HfO₂, less this stack's. The learned potential is poor for open 4f shells, so it melted La in place of Pr, and only the DFT relaxation tells the two apart. There Pr is trivalent, with its 4f electrons held in the core, so their levels are left out of the gap.", "check_against_measurements": "This method missed its check: for six elements, differences between mean shifts were 0.32 V off, where 0.25 was allowed and predicting no change gives 0.44. That supports a large change's direction, and not its size. The other quantities are unchecked. No measured shift was compared for Pr.", "limits": "There is no silicon channel, gate metal or fixed charge, and the layer was put at the interface by hand. The potentials have no explicit long-range electrostatics. PET-MAD's energies favour large dipoles more than r²SCAN's do, so it probably exaggerates differences between layers. The slab's free faces can set its gap. The melt's height is fixed by an assumed volume for each oxide, which the added thickness mostly repeats.", "note": "This is one small glass. Its step scatters from glass to glass by 0.6 to 1.2 V, depending on the layer, so only the mean of many is a prediction. A state's shares are as our DFT code divides it among the atoms, and another division would give other shares.", "caution": "Some of these results are doubtful; see the notes after them.", "zero_of_the_shifts": "The blank only adds HfO₂ to HfO₂, which should shift nothing, yet its vacuum step lies 0.26 ± 0.05 V from that of the stack with no layer, for an unknown cause. So the zero of these shifts is unsure by about that much, and those from the blank were mostly more negative than the measured ones.", "threshold_shift_of_all_cells_V": {"mean": -0.682, "standard_error": 0.071, "cells": 128, "mean_from_the_stack_with_no_layer": -0.417}, "r2SCAN": {"vacuum_step_hafnia_less_silica_eV": -0.655, "slab_gap_eV": 3.434, "highest_filled_state_shares": {"Si": 0.0, "O": 0.95, "Hf": 0.05, "Pr": 0.0}, "lowest_empty_state_shares": {"Si": 0.45, "O": 0.54, "Hf": 0.0, "Pr": 0.01}, "threshold_shift_V": -0.95, "largest_force_left_eV_per_angstrom": 0.373, "dopants": {"Pr": {"effective_coordination_number": 5.72, "oxygen_bond_angstrom": 2.422, "share_of_its_oxygens_on_Si": 0.59, "share_of_its_oxygens_on_Hf": 0.53}}, "Si_O_Si_bridges": 40, "oxygens_on_one_Si": 16, "O_O_bonds": 0}, "structure_from_the_learned_potentials": {"cell_angstrom": [10.5, 10.5, 30.0], "elements": "Si Si O O Si O O Si O Si Si Si O O O O Si Si O O O O Si O O O O O Si O Si O O O O O Si O Si O Si O O O O O O O O O Si O Si Si Si Si O Si O O O O O Si Si O O O O O O Si O Hf O Hf O O O O O O O O O Hf O Hf Hf O O O O O O Hf Hf O Hf Hf O O O O O O Hf Hf O Hf Hf Hf O O Hf O Hf O O Hf O Hf O O Hf Hf O Hf O O O O O O Hf O O O O Hf O Hf O O O O O O Pr O Pr Pr O O Pr O O O Pr O Pr O Pr Pr", "tags": "01100001000110100010110101011010010101101011100000010111000111101101010122212111112121121221121211112112222111212221222222221211222111221122111111111111111111111111", "positions_angstrom": [[4.136, 7.156, 6.616], [8.367, 0.707, 12.12], [7.887, 4.461, 11.488], [8.192, 3.64, 8.934], [0.783, 10.255, 6.268], [3.46, 0.611, 9.3], [5.888, 6.121, 8.834], [5.374, 6.37, 14.249], [10.328, 5.417, 8.212], [1.398, 2.364, 6.761], [1.23, 7.497, 6.187], [2.847, 4.883, 12.73], [8.922, 9.82, 11.28], [1.045, 3.868, 6.337], [1.828, 3.815, 9.15], [9.166, 0.664, 9.133], [3.33, 0.616, 7.692], [4.938, 7.411, 9.231], [6.798, 5.929, 13.494], [4.761, 0.127, 7.153], [6.478, 3.32, 13.513], [3.3, 4.686, 11.188], [5.347, 4.935, 7.812], [2.812, 10.323, 11.851], [4.253, 4.158, 8.721], [7.138, 0.119, 12.999], [7.31, 9.97, 7.369], [9.97, 7.406, 13.606], [9.84, 9.701, 9.938], [4.71, 5.647, 6.496], [8.457, 3.302, 10.496], [0.608, 2.029, 8.142], [0.932, 1.259, 5.632], [1.572, 1.788, 10.728], [3.703, 7.352, 8.174], [1.678, 6.211, 9.804], [5.804, 9.42, 7.437], [1.606, 5.976, 12.793], [9.738, 4.2, 15.249], [8.168, 1.87, 6.987], [0.801, 2.713, 9.618], [9.794, 10.191, 6.864], [9.624, 1.094, 13.011], [7.889, 1.897, 11.095], [8.936, 4.428, 13.852], [0.265, 6.257, 5.743], [1.03, 7.616, 7.816], [5.348, 8.243, 6.369], [2.071, 10.156, 7.286], [5.714, 8.797, 8.941], [7.937, 3.423, 7.36], [10.088, 3.264, 10.516], [8.584, 0.428, 7.611], [2.278, 0.341, 10.433], [2.854, 4.906, 9.648], [0.77, 6.654, 14.11], [6.418, 3.913, 7.184], [10.377, 4.962, 6.65], [2.784, 7.264, 5.759], [2.52, 3.579, 13.544], [10.378, 2.684, 15.373], [1.988, 7.624, 14.642], [0.461, 5.358, 15.156], [0.256, 6.779, 8.981], [8.64, 8.781, 17.054], [9.805, 7.999, 9.63], [2.973, 2.084, 7.063], [0.956, 9.932, 10.014], [0.846, 8.879, 5.416], [5.244, 7.953, 13.863], [8.918, 4.305, 6.406], [7.496, 4.452, 13.092], [3.667, 0.281, 24.52], [10.287, 7.278, 23.056], [6.153, 2.029, 22.756], [8.568, 5.525, 20.376], [6.15, 5.528, 22.763], [4.634, 5.639, 18.683], [7.626, 0.282, 20.253], [10.146, 3.736, 20.891], [1.934, 8.728, 19.483], [1.897, 0.36, 17.618], [0.902, 9.027, 22.764], [10.021, 9.125, 19.106], [0.899, 5.529, 22.769], [3.213, 1.84, 16.872], [9.972, 5.42, 18.843], [2.374, 2.029, 24.148], [3.623, 9.192, 20.431], [8.915, 3.777, 24.524], [8.876, 2.034, 22.56], [7.327, 7.371, 20.683], [1.978, 3.47, 17.508], [3.629, 2.036, 22.564], [4.91, 0.25, 20.887], [10.286, 3.779, 23.053], [3.876, 2.037, 20.47], [4.065, 5.714, 13.468], [9.0, 1.91, 16.886], [8.679, 2.106, 20.376], [6.152, 9.028, 22.761], [9.022, 10.414, 17.057], [10.29, 2.022, 18.803], [3.627, 9.027, 22.567], [3.665, 3.778, 24.522], [8.873, 5.528, 22.568], [2.373, 5.527, 24.153], [8.601, 9.036, 20.497], [1.831, 5.781, 19.652], [6.006, 7.218, 19.163], [2.372, 9.027, 24.151], [0.832, 0.133, 19.334], [8.915, 0.281, 24.514], [8.914, 7.278, 24.526], [7.622, 9.027, 24.149], [2.448, 0.522, 20.434], [10.29, 0.279, 23.047], [6.474, 3.777, 24.574], [3.624, 5.528, 22.566], [7.624, 2.029, 24.144], [3.664, 7.278, 24.521], [5.04, 0.279, 23.05], [6.476, 0.28, 24.574], [1.224, 3.777, 24.58], [3.605, 5.314, 20.412], [7.622, 5.527, 24.151], [4.437, 3.222, 16.057], [0.835, 3.946, 19.226], [1.227, 0.28, 24.574], [1.224, 7.28, 24.584], [6.474, 7.279, 24.576], [2.034, 7.078, 17.358], [10.08, 0.357, 20.97], [4.866, 3.782, 20.946], [5.036, 3.778, 23.049], [8.876, 9.025, 22.566], [9.857, 7.731, 17.102], [7.293, 5.768, 18.694], [0.902, 2.03, 22.761], [5.036, 7.276, 23.05], [2.445, 3.461, 20.316], [0.524, 7.264, 18.779], [4.558, 7.251, 20.821], [7.174, 1.756, 16.072], [4.412, 7.38, 10.731], [4.65, 0.267, 16.508], [4.515, 2.02, 18.566], [9.97, 7.232, 20.823], [5.607, 1.49, 14.498], [5.255, 6.007, 15.802], [7.877, 8.334, 13.55], [6.364, 4.055, 17.494], [7.52, 8.619, 18.344], [8.718, 4.099, 16.506], [2.914, 9.056, 16.588], [7.748, 8.617, 15.701], [7.751, 2.265, 18.467], [4.725, 8.858, 18.72], [3.285, 8.102, 12.483], [2.65, 0.959, 15.087], [1.256, 1.664, 13.505], [7.636, 3.785, 20.581], [6.266, 0.3, 18.194], [2.952, 5.254, 16.352]]}, "structure_after_r2SCAN": {"cell_angstrom": [10.5, 10.5, 30.0], "elements": "Si Si O O Si O O Si O Si Si Si O O O O Si Si O O O O Si O O O O O Si O Si O O O O O Si O Si O Si O O O O O O O O O Si O Si Si Si Si O Si O O O O O Si Si O O O O O O Si O Hf O Hf O O O O O O O O O Hf O Hf Hf O O O O O O Hf Hf O Hf Hf O O O O O O Hf Hf O Hf Hf Hf O O Hf O Hf O O Hf O Hf O O Hf Hf O Hf O O O O O O Hf O O O O Hf O Hf O O O O O O Pr O Pr Pr O O Pr O O O Pr O Pr O Pr Pr", "tags": "01100001000110100010110101011010010101101011100000010111000111101101010122212111112121121221121211112112222111212221222222221211222111221122111111111111111111111111", "positions_angstrom": [[4.136, 7.156, 6.616], [8.72, 0.786, 12.13], [8.047, 4.582, 11.456], [8.192, 3.64, 8.934], [0.783, 10.255, 6.268], [3.46, 0.611, 9.3], [5.888, 6.121, 8.834], [5.637, 6.592, 14.082], [10.328, 5.417, 8.212], [1.398, 2.364, 6.761], [1.23, 7.497, 6.187], [3.102, 5.096, 12.622], [9.075, 9.837, 11.292], [1.045, 3.868, 6.337], [1.878, 3.836, 9.031], [9.166, 0.664, 9.133], [3.33, 0.616, 7.692], [4.938, 7.411, 9.231], [7.116, 6.087, 13.495], [4.761, 0.127, 7.153], [6.714, 3.477, 13.496], [3.356, 4.662, 11.106], [5.347, 4.935, 7.812], [2.813, 10.418, 11.844], [4.253, 4.158, 8.721], [7.542, 0.208, 13.075], [7.31, 9.97, 7.369], [10.322, 7.559, 13.621], [9.89, 9.712, 9.903], [4.71, 5.647, 6.496], [8.566, 3.386, 10.492], [0.608, 2.029, 8.142], [0.932, 1.259, 5.632], [1.632, 1.857, 10.691], [3.703, 7.352, 8.174], [1.673, 6.194, 9.774], [5.804, 9.42, 7.437], [1.925, 6.234, 12.732], [10.115, 4.191, 15.121], [8.168, 1.87, 6.987], [0.858, 2.773, 9.577], [9.794, 10.191, 6.864], [10.077, 1.155, 12.851], [8.111, 1.971, 11.161], [9.216, 4.486, 13.785], [0.265, 6.257, 5.743], [1.03, 7.616, 7.816], [5.348, 8.243, 6.369], [2.071, 10.156, 7.286], [5.714, 8.797, 8.941], [7.937, 3.423, 7.36], [10.188, 3.408, 10.451], [8.584, 0.428, 7.611], [2.274, 0.378, 10.41], [2.863, 4.936, 9.597], [1.101, 6.789, 14.146], [6.418, 3.913, 7.184], [10.377, 4.962, 6.65], [2.784, 7.264, 5.759], [2.784, 3.859, 13.552], [10.878, 2.713, 15.135], [2.35, 7.733, 14.649], [0.793, 5.385, 15.026], [0.256, 6.779, 8.981], [9.326, 8.567, 16.893], [9.817, 8.016, 9.605], [2.973, 2.084, 7.063], [0.995, 9.97, 9.94], [0.846, 8.879, 5.416], [5.588, 8.156, 13.635], [8.918, 4.305, 6.406], [7.752, 4.578, 13.079], [4.428, -0.015, 24.287], [11.048, 6.982, 22.824], [6.914, 1.733, 22.524], [9.319, 5.25, 20.159], [6.912, 5.232, 22.531], [5.417, 5.39, 18.564], [8.358, -0.003, 20.056], [10.898, 3.429, 20.672], [2.772, 8.44, 19.015], [2.557, 0.048, 17.24], [1.663, 8.731, 22.531], [10.802, 8.828, 18.87], [1.66, 5.233, 22.537], [3.889, 1.529, 16.706], [10.699, 5.116, 18.595], [3.135, 1.733, 23.916], [4.348, 8.909, 20.202], [9.676, 3.481, 24.292], [9.637, 1.738, 22.328], [8.085, 7.086, 20.543], [2.625, 3.139, 17.304], [4.39, 1.74, 22.332], [5.622, -0.064, 20.674], [11.048, 3.483, 22.821], [4.62, 1.734, 20.249], [4.425, 5.848, 13.236], [9.608, 1.724, 16.657], [9.426, 1.79, 20.159], [6.913, 8.732, 22.528], [9.74, 10.198, 16.872], [11.0, 1.75, 18.564], [4.388, 8.731, 22.335], [4.426, 3.482, 24.29], [9.634, 5.232, 22.335], [3.134, 5.231, 23.92], [9.364, 8.772, 20.266], [2.528, 5.514, 19.544], [6.784, 6.952, 19.026], [3.134, 8.731, 23.919], [1.534, -0.119, 18.994], [9.677, -0.015, 24.282], [9.675, 6.982, 24.294], [8.383, 8.731, 23.916], [3.178, 0.228, 20.087], [11.051, -0.017, 22.815], [7.235, 3.481, 24.341], [4.385, 5.232, 22.334], [8.385, 1.733, 23.912], [4.425, 6.982, 24.289], [5.801, -0.017, 22.817], [7.238, -0.016, 24.342], [1.985, 3.481, 24.348], [4.329, 5.033, 20.208], [8.383, 5.231, 23.919], [5.147, 3.112, 16.07], [1.58, 3.676, 19.02], [1.988, -0.016, 24.342], [1.985, 6.984, 24.351], [7.235, 6.983, 24.344], [2.629, 6.534, 17.126], [10.846, 0.059, 20.716], [5.623, 3.478, 20.704], [5.797, 3.482, 22.816], [9.637, 8.729, 22.333], [10.498, 7.479, 16.841], [8.051, 5.534, 18.52], [1.663, 1.734, 22.528], [5.798, 6.98, 22.818], [3.215, 3.17, 20.058], [1.232, 6.937, 18.518], [5.297, 6.996, 20.627], [7.79, 1.474, 15.93], [4.363, 7.379, 10.702], [5.245, -0.005, 16.259], [5.313, 1.696, 18.37], [10.725, 6.943, 20.584], [6.041, 1.514, 14.412], [5.308, 6.399, 15.63], [8.229, 8.43, 13.513], [6.96, 3.661, 17.661], [8.304, 8.382, 18.256], [9.154, 3.903, 16.392], [3.779, 8.497, 16.675], [8.195, 8.51, 15.712], [8.45, 1.916, 18.294], [5.498, 8.588, 18.507], [3.507, 8.304, 12.561], [3.486, 1.285, 14.743], [1.732, 1.798, 13.403], [8.387, 3.497, 20.312], [7.02, -0.021, 17.851], [3.481, 4.812, 15.902]]}, "notes_on_the_results": {"known_limit": "Where our DFT code holds a lanthanide's 4f shell in the core, it uses pslibrary's PAW files with an added f projector. That projector was set by agreement with VASP, so a repeat in VASP isn't wholly independent. "}, "run_times": ["melt and quench of 2 cells with the learned potential PET-MAD, 64 runs (164 atoms): 1,977 to 4,476 s each on 4 vCPUs (AMD EPYC, Intel Xeon).", "r²SCAN relaxation in our DFT code, 128 runs (164 atoms): 141 to 1,120 s each on 16 vCPUs (AMD EPYC, Intel Xeon).", "HSE06 single point in our DFT code, 4 runs (164 atoms): 504 to 854 s each on 16 vCPUs (AMD EPYC, Intel Xeon)."]}